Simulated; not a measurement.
{"title": "Co-reactant's ligand exchange, on α-cristobalite SiO₂(101) with 4.9 single silanols per nm²: first SiH(NMe₂)₃ binds at O–H and loses NMe₂ as HNMe₂; and in this step NH₃ replaces the grafted group's NMe₂ with NH₂, releasing HNMe₂", "sort": "co-reactant's ligand exchange", "process": "Steps of this sort occur in a co-reactant's half-cycle of atomic layer deposition. These molecules and this surface are one of many combinations that were calculated for comparison, and need not be a working process.", "equation": "O–SiH(NMe₂)₂* + NH₃ → O–SiH(NH₂)(NMe₂)* + HNMe₂", "notation": "A star marks what is bound to the surface. The atoms before a grafted atom count the surface's hydrogens that its ligands have taken, and it may be bonded to more. NMe₂ is dimethylamido.", "surface": "α-cristobalite SiO₂(101) with 4.9 single silanols per nm², carrying the product of O–H* + SiH(NMe₂)₃ → O–SiH(NMe₂)₂* + HNMe₂. Its Si atom is bonded to one O of the face's own", "molecules": ["SiH(NMe₂)₃, tris(dimethylamino)silane (3DMAS)", "NH₃, ammonia", "HNMe₂, dimethylamine"], "series": [{"series": "on several surfaces: first SiH(NMe₂)₃ binds at X–H and loses NMe₂ as HNMe₂; and in this step NH₃ replaces the grafted group's NMe₂ with NH₂, releasing HNMe₂", "what_changes": "the surface", "here": "α-cristobalite SiO₂(101) with 4.9 single silanols per nm²"}, {"series": "on α-cristobalite SiO₂(101) with 4.9 single silanols per nm²: first SiHL₃ binds at O–H and loses L as HL; and in this step NH₃ replaces the grafted group's L with NH₂, releasing HL", "what_changes": "the ligand L", "here": "NMe₂"}, {"series": "on α-cristobalite SiO₂(101) with 4.9 single silanols per nm²: first a precursor of Si binds at O–H and loses NMe₂ as HNMe₂; and in this step NH₃ replaces the grafted group's NMe₂ with NH₂, releasing HNMe₂", "what_changes": "the rest of the precursor", "here": "SiH(NMe₂)₃"}, {"series": "on α-cristobalite SiO₂(101) with 4.9 single silanols per nm²: first SiH(NMe₂)₃ binds at O–H and loses NMe₂ as HNMe₂; and in this step NH₃ replaces the grafted group's L with NH₂, releasing HL", "what_changes": "which ligand L reacts", "here": "NMe₂"}, {"series": "on α-cristobalite SiO₂(101) with 4.9 single silanols per nm²: first SiH(NMe₂)₃ binds at O–H and loses NMe₂ as HNMe₂; and in this step HY replaces the grafted group's NMe₂ with Y, releasing HNMe₂", "what_changes": "the molecule HY", "here": "NH₃"}], "method": {"slab": "The slab was cut from the bulk crystal, with two sheets of tetrahedra. Its lowest layers are held at the bulk's places, and their cut bonds are capped with H. Its top was annealed with the learned potential PET-MAD-S 1.6, and r²SCAN+rVV10 then chose among several forms. The cell has r²SCAN+rVV10's own lattice constants. For this record DFT relaxed all but the 40 held atoms of the slab's 131 (Si₃₃C₄H₂₈N₂O₆₄), in a periodic cell of 12.86 by 12.86 Å at 99° (1.63 nm²) that is 25 Å high.", "dft": "Plane-wave PAW DFT in our DFT code, with a cutoff of 540 eV (around which the plane waves fade out), the Γ point alone, Gaussian smearing of 0.01 eV and a dipole correction. Each gas is one molecule in a box, at the same cutoff. Structures were converged on r²SCAN+rVV10's own forces, to 0.03 eV/Å unless a doubt says otherwise, by our optimiser, in which a learned potential only chooses the next point. Each energy is then a single point with a search for lower electronic states, magnetic ones included. The values in HSE06-D3(BJ), rev-vdW-DF2, RPBE and ωB97M-V are such single points on r²SCAN+rVV10's structures, and not those methods' own minima or saddles. RPBE has no dispersion term, so can put a state that dispersion binds, as it does a large adsorbed molecule, far too high.", "search": "Paths were searched with the potential PET-MAD (PET-MAD-S 1.6, learned from r²SCAN without spin), with D3(BJ) added. From 6 choices of reacting atoms it relaxed 236 poses with the bonds half made, tried to climb from 26 of them to saddles, and drove the bonds from 20 other starts, and found 29 paths, repeats included. The choices were of these sorts: at the grafted Si, with the molecule's hydrogen going straight to the NMe₂; at the grafted Si, with the molecule's proton passed on by an OH bonded to one Si. A second learned potential made 136 further searches for saddles and relaxed 200 poses of the adsorbed gas. 6 of the lowest paths were then tried in DFT. The record gives one that runs downhill from the gas if there is one, and otherwise the lowest, preferring those without side reactions. Each saddle has a negative curvature in DFT, and was followed down on both sides. A lower path, or another reaction altogether, may exist. Any barrier between the gas and the path's start wasn't searched for in DFT.", "clusters": "A value “on a cluster” is the slab's in ωB97M-V, plus the named method's less ωB97M-V's on C2H17N3O2Si2, which is cut from each structure around the reacting atoms, with H on its 6 cut bonds. A gas is its own cluster. Those runs are our DFT code's, all-electron and scalar-relativistic, with the functionals in x2c-TZVPPall with added diffuse functions, and with no counterpoise correction. CCSD(T) is on restricted Hartree–Fock orbitals, with a frozen core and frozen natural orbitals, in x2c-TZVPPall, and MP2 adds the step to x2c-QZVPPall with diffuse functions, without extrapolating. Whatever the cluster leaves out, such as most of a molecule's binding by dispersion, stays the hybrid's. As a test of the cut, the change from r²SCAN+rVV10 to ωB97M-V in the reaction energy differs by 0.04 eV between cluster and slab, or 17% of that value.", "zero_point_terms": "They are harmonic, from the vibrations of 20 atoms at and around the reacting bonds, with all the others held. Each is for r²SCAN+rVV10's own states, and needn't suit a method whose value is between others.", "warnings": "The optimiser's points go through the program's interface for dynamics, which can warn of a trajectory's energy whenever the search jumps to an unrelated structure. A real change of electronic state at a given structure shows against its single point, and is then listed as a doubt."}, "known_errors": ["This sort of step missed our check against measurements. Against 4 measured apparent activation energies, of silanes with silica's OH and of water with Al–CH₃, with zero-point terms added, r²SCAN+rVV10 was off by 0.27 eV on average (31% of their mean size), and too low in 2. On the same structures the error was 0.26 eV (30%) in HSE06-D3(BJ), 0.28 eV (33%) in rev-vdW-DF2, 0.48 eV (56%) in RPBE. Of 5 differences over 0.3 eV between those cases, r²SCAN+rVV10 had the right sign in 3, and was off by 0.45 eV (55%) on average. One reference was measured in supercritical CO₂, and one is our slope through two measured rates. No barrier of a metal precursor, or on a nitride, was checked. As a rough test of energies, one molecule's ligand exchanges in r²SCAN+rVV10 released this share of a whole cycle's measured heat, which includes the film's condensation: 72% for Al₂O₃.", "In 97 random steps of this kind, searched with one potential, a second search with twice the tries found a path more than 0.1 eV lower, or one with no barrier, in 16, where barriers averaged 0.9 eV. Three slower ones hadn't ended, and neither search can find a mechanism that wasn't among its routes.", "On our structures, mostly of non-metals, VASP's single points repeated 133 of r²SCAN+rVV10's barriers to 0.008 eV on average (1% of their mean size), and 159 reaction energies to 0.012 eV (1%). A finer k-mesh moved such values by under 0.01 eV on average (under 1%), and by 0.17 eV at most.", "Energies are electronic ones, extrapolated to no smearing, with no zero-point, thermal or entropy terms and no spin–orbit coupling. They hold for this slab and coverage, and the slab's size wasn't varied for this case."], "doubts": ["Some of these results are doubtful; see the notes after them."], "reacting_bonds": {"site_and_mechanism": "at the grafted Si, with the molecule's proton passed on by an OH bonded to one Si", "bonds_to_form": ["Si112–N132", "H133–O98", "H101–N124"], "bonds_to_break": ["N132–H133", "O98–H101"], "bonds_free_to_break_or_stay": ["Si112–N124"]}, "outcome": "Two saddles were found on the path. The path's largest rise is from the adsorbed complex to the products apart.", "values": [{"quantity": "barrier, for a later part of the step", "definition": "The energy of saddle 2 less that of the adsorbed complex. It's the path's largest rise from a minimum to a later saddle. The path itself starts 0.58 eV above the latter, and no barrier between those two was calculated. In CCSD(T) on a cluster, HSE06-D3(BJ), RPBE and ωB97M-V, another of the path's saddles or minima gives a larger value, which is the one given.", "eV": {"r²SCAN+rVV10": 0.72, "CCSD(T) on a cluster": 0.72, "HSE06-D3(BJ)": 0.71, "rev-vdW-DF2": 0.73, "RPBE": 0.91, "ωB97M-V": 0.7}, "agreement": "The slab's 4 methods with dispersion span 0.03 eV, or 4% of r²SCAN+rVV10's value.", "zero_point_term_to_add_eV": {"r²SCAN+rVV10": -0.01}}, {"quantity": "saddle's energy from the gas, for a later part of the step", "definition": "The energy of saddle 2 less that of the reactants apart. It's negative where the saddle lies below the gas's level. In CCSD(T) on a cluster, HSE06-D3(BJ), RPBE and ωB97M-V, another of the path's saddles or minima gives a larger value, which is the one given.", "eV": {"r²SCAN+rVV10": 0.02, "CCSD(T) on a cluster": 0.06, "HSE06-D3(BJ)": 0.01, "rev-vdW-DF2": 0.07, "RPBE": 0.57, "ωB97M-V": 0.04}, "agreement": "The slab's 4 methods with dispersion agree on the sign, and span 0.06 eV.", "zero_point_term_to_add_eV": {"r²SCAN+rVV10": 0.1}}, {"quantity": "reverse barrier, for a part of the step", "definition": "The energy of saddle 2 less that of the path's end. It's the largest such rise on the way back from the path's end. In CCSD(T) on a cluster, HSE06-D3(BJ), RPBE and ωB97M-V, another of the path's saddles or minima gives a larger value, which is the one given.", "eV": {"r²SCAN+rVV10": 0.54, "CCSD(T) on a cluster": 0.58, "HSE06-D3(BJ)": 0.55, "rev-vdW-DF2": 0.54, "RPBE": 0.95, "ωB97M-V": 0.56}, "agreement": "The slab's 4 methods with dispersion span 0.02 eV, or 4% of r²SCAN+rVV10's value.", "zero_point_term_to_add_eV": {"r²SCAN+rVV10": -0.05}}, {"quantity": "largest rise", "definition": "Each method's own largest rise from one state to a later one, between the reactants and the products, among the states that it calculated. In r²SCAN+rVV10 it's from the adsorbed complex to the products apart.", "eV": {"r²SCAN+rVV10": 0.96, "CCSD(T) on a cluster": 0.89, "HSE06-D3(BJ)": 0.93, "rev-vdW-DF2": 0.93, "RPBE": 0.91, "ωB97M-V": 0.88}, "agreement": "The slab's 4 methods with dispersion span 0.08 eV, or 8% of r²SCAN+rVV10's value.", "zero_point_term_to_add_eV": {"r²SCAN+rVV10": -0.04}}, {"quantity": "adsorption energy", "definition": "The energy of the adsorbed complex less that of the reactants apart. It's negative where the gas binds, before it reacts. Only places near the reacting sites were searched.", "eV": {"r²SCAN+rVV10": -0.7, "CCSD(T) on a cluster": -0.66, "HSE06-D3(BJ)": -0.7, "rev-vdW-DF2": -0.66, "RPBE": -0.33, "ωB97M-V": -0.65}, "agreement": "The slab's 4 methods with dispersion agree on the sign, and span 0.05 eV, or 7% of r²SCAN+rVV10's value. RPBE, without dispersion, has the same sign as r²SCAN+rVV10.", "zero_point_term_to_add_eV": {"r²SCAN+rVV10": 0.11}}, {"quantity": "reaction energy", "definition": "The energy of the products apart less that of the reactants apart. It's negative where the step releases energy. The surface after was relaxed from this path's end, and may not be in its lowest form.", "eV": {"r²SCAN+rVV10": 0.26, "CCSD(T) on a cluster": 0.23, "HSE06-D3(BJ)": 0.23, "rev-vdW-DF2": 0.27, "RPBE": -0.24, "ωB97M-V": 0.23}, "agreement": "The slab's 4 methods with dispersion agree on the sign, and span 0.04 eV, or 15% of r²SCAN+rVV10's value. RPBE, without dispersion, has the opposite sign to r²SCAN+rVV10.", "zero_point_term_to_add_eV": {"r²SCAN+rVV10": 0.07}}, {"quantity": "reaction energy to the lowest product found", "definition": "The same equation's energy, to the lowest product of a separate search over sites and conformers, which a learned potential proposed and DFT relaxed. No path to that product was calculated. This case's series take this value. Its route or site, before it relaxed: at the grafted Si, with the molecule's hydrogen going straight to the NMe₂. In it Si112 is bonded to H113, O104, N132 and N115; N132 is bonded to H135, H134 and Si112.", "eV": {"r²SCAN+rVV10": -0.11, "HSE06-D3(BJ)": -0.09, "rev-vdW-DF2": -0.06, "RPBE": -0.23, "ωB97M-V": -0.09}, "agreement": "The slab's 4 methods with dispersion agree on the sign, and span 0.05 eV, or 45% of r²SCAN+rVV10's value. RPBE, without dispersion, has the same sign as r²SCAN+rVV10."}, {"quantity": "reaction energy before anything leaves", "definition": "The energy of the path's end less that of the reactants apart.", "eV": {"r²SCAN+rVV10": -0.52, "CCSD(T) on a cluster": -0.52, "HSE06-D3(BJ)": -0.55, "rev-vdW-DF2": -0.46, "RPBE": -0.38, "ωB97M-V": -0.51}, "agreement": "The slab's 4 methods with dispersion agree on the sign, and span 0.09 eV, or 17% of r²SCAN+rVV10's value. RPBE, without dispersion, has the same sign as r²SCAN+rVV10.", "zero_point_term_to_add_eV": {"r²SCAN+rVV10": 0.15}}, {"quantity": "desorption energy of what leaves", "definition": "The energy of the products apart less that of the path's end. It includes the surface's relaxation afterwards, and no barrier to it was searched for.", "eV": {"r²SCAN+rVV10": 0.78, "CCSD(T) on a cluster": 0.75, "HSE06-D3(BJ)": 0.77, "rev-vdW-DF2": 0.74, "RPBE": 0.14, "ωB97M-V": 0.74}, "agreement": "The slab's 4 methods with dispersion agree on the sign, and span 0.04 eV, or 5% of r²SCAN+rVV10's value. RPBE, without dispersion, has the same sign as r²SCAN+rVV10.", "zero_point_term_to_add_eV": {"r²SCAN+rVV10": -0.08}}], "notes": ["Where two minima follow each other on the path, the saddle between them wasn't located. They can differ in conformation or in bonding.", "The first search's path had its top at +0.02 eV from the reactants apart in r²SCAN+rVV10, and a saddle at which none of the step's bonds was clearly changing. So the search was repeated from another seed. That gave a path whose saddles and end reach +0.29 eV, and whose last energy, with any further reactions, is +0.25 eV. It was less sound or not clearly better, so this record gives the first. The first's last energy is +0.26 eV.", "No rate is given, since the barrier or the vibrations that were calculated don't support one."], "states": {"about": "All of these are r²SCAN+rVV10's, unless a key names another method. An atom's number is its place in the cell, and a bonded neighbour is any atom within about 1.3 times the sum of the covalent radii, which at a saddle can be a mere contact. Energies count from the surface before the step, with any arriving gas far away. An imaginary wavenumber is from DFT's curvature along a direction that the optimiser's model gave, so its size is a lower limit. Stiff vibrations are the harmonic ones above 1300 cm⁻¹, of the atoms around the reacting bonds alone. A slab's gap and edges are those of the whole thin slab at its k-points, surface states and underside included, so they aren't the material's own. Where a molecule has no bound empty level, its LUMO is a state of its box. The dipole is the whole cell's, and is positive where its positive end is on top.", "in_order": [{"state": "the surface before the step", "is": "a minimum", "lengths_Å": {"H101–N124": 3.71, "O98–H101": 1.03, "Si112–N124": 1.69}, "bonded_neighbours_Å": {"O98": "H101 1.03, Si74 1.61", "H101": "O98 1.03", "Si112": "H113 1.48, O104 1.63, N124 1.69, N115 1.76", "N124": "C123 1.45, C125 1.45, Si112 1.69"}, "bader_charges_e": {"O98": -1.52, "H101": 0.63, "Si112": 3.16, "N124": -1.57}, "gap_eV": {"r²SCAN+rVV10": 4.43, "HSE06-D3(BJ)": 5.27}, "band_edges_from_the_vacuum_eV": {"r²SCAN+rVV10": {"highest_filled": -5.44, "lowest_empty": -1.01}, "HSE06-D3(BJ)": {"highest_filled": -6.13, "lowest_empty": -0.86}}, "dipole_e_Å": 0.44}, {"state": "the arriving gas", "is": "a molecule of NH₃", "lengths_Å": {"N132–H133": 1.01}, "stiff_vibrations_per_cm": [1670, 1671, 3475, 3592, 3594], "bonded_neighbours_Å": {"N132": "H135 1.01, H133 1.01, H134 1.01", "H133": "N132 1.01"}, "bader_charges_e": {"N132": -1.05, "H133": 0.35}, "homo_lumo_gap_eV": {"r²SCAN+rVV10": 6.23, "HSE06-D3(BJ)": 6.76}}, {"state": "the adsorbed complex", "is": "a minimum off the path, the lowest that was found with the gas whole, which may lie at another site", "energy_eV": -0.7, "lengths_Å": {"N132–H133": 1.02, "N132–H102": 1.72, "H134–O100": 2.22}, "bonded_neighbours_Å": {"O100": "H103 0.96, Si76 1.63", "H102": "O99 1.01", "N132": "H135 1.01, H133 1.02, H134 1.02", "H133": "N132 1.02", "H134": "N132 1.02"}, "bader_charges_e": {"O100": -1.45, "H102": 0.63, "N132": -1.11, "H133": 0.39, "H134": 0.42, "sum over the atoms from the gas": 0.07}, "gap_eV": {"r²SCAN+rVV10": 4.73, "HSE06-D3(BJ)": 5.48}, "dipole_e_Å": 0.69}, {"state": "the path's start", "is": "a minimum", "energy_eV": -0.12, "lengths_Å": {"Si112–N132": 1.89, "H133–O98": 1.49, "H101–N124": 1.03, "N132–H133": 1.11, "O98–H101": 3.99, "Si112–N124": 1.93}}, {"state": "saddle 1", "is": "a saddle", "energy_eV": -0.09, "lengths_Å": {"Si112–N132": 1.84, "H133–O98": 1.24, "H101–N124": 1.02, "N132–H133": 1.26, "O98–H101": 3.97, "Si112–N124": 1.94}, "angles_deg": {"H133–N132–Si112": 115, "N124–Si112–N132": 113, "N132–H133–O98": 171, "H101–O98–H133": 58, "O98–H101–N124": 80, "Si112–N124–H101": 109}, "imaginary_wavenumber_per_cm": 553, "bonded_neighbours_Å": {"O98": "H133 1.24, Si74 1.59", "H101": "N124 1.02", "Si112": "H113 1.53, O104 1.72, N115 1.72, N132 1.84, N124 1.94", "N124": "H101 1.02, C123 1.48, C125 1.48, Si112 1.94", "N132": "H134 1.01, H135 1.02, H133 1.26, Si112 1.84", "H133": "O98 1.24, N132 1.26"}, "bader_charges_e": {"O98": -1.56, "H101": 0.46, "Si112": 3.16, "N124": -1.28, "N132": -1.43, "H133": 0.59}, "gap_eV": {"r²SCAN+rVV10": 4.13, "HSE06-D3(BJ)": 4.94}, "dipole_e_Å": 0.52}, {"state": "intermediate 1", "is": "a minimum", "energy_eV": -0.19, "lengths_Å": {"Si112–N132": 1.8, "H133–O98": 1.0, "H101–N124": 1.02, "N132–H133": 1.81, "O98–H101": 3.8, "Si112–N124": 1.97}}, {"state": "intermediate 2", "is": "a minimum", "energy_eV": -0.08, "lengths_Å": {"Si112–N132": 1.84, "H133–O98": 0.97, "H101–N124": 1.02, "N132–H133": 3.17, "O98–H101": 3.36, "Si112–N124": 2.26}}, {"state": "saddle 2", "is": "a saddle", "energy_eV": 0.02, "lengths_Å": {"Si112–N132": 1.78, "H133–O98": 0.96, "H101–N124": 1.01, "N132–H133": 3.17, "O98–H101": 3.88, "Si112–N124": 2.81}, "angles_deg": {"H133–N132–Si112": 70, "N124–Si112–N132": 156, "N132–H133–O98": 172, "H101–O98–H133": 68, "O98–H101–N124": 99, "Si112–N124–H101": 104}, "imaginary_wavenumber_per_cm": 79, "bonded_neighbours_Å": {"O98": "H133 0.96, Si74 1.62", "H101": "N124 1.01", "Si112": "H113 1.47, O104 1.64, N115 1.70, N132 1.78", "N124": "H101 1.01, C125 1.45, C123 1.45", "N132": "H134 1.02, H135 1.02, Si112 1.78", "H133": "O98 0.96"}, "bader_charges_e": {"O98": -1.44, "H101": 0.39, "Si112": 3.15, "N124": -1.06, "N132": -1.5, "H133": 0.61}, "gap_eV": {"r²SCAN+rVV10": 3.81, "HSE06-D3(BJ)": 4.67}, "dipole_e_Å": 0.3}, {"state": "the path's end", "is": "a minimum", "energy_eV": -0.52, "lengths_Å": {"Si112–N132": 1.74, "H133–O98": 1.02, "H101–N124": 1.02, "N132–H133": 4.21, "O98–H101": 2.95, "Si112–N124": 4.15}, "bonded_neighbours_Å": {"O98": "H133 1.02, Si74 1.60", "H101": "N124 1.02", "Si112": "H113 1.47, O104 1.65, N115 1.70, N132 1.74", "N124": "H101 1.02, C123 1.46, C125 1.46", "N132": "H134 1.01, H135 1.01, Si112 1.74", "H133": "O98 1.02"}, "bader_charges_e": {"O98": -1.51, "H101": 0.38, "Si112": 3.16, "N124": -1.05, "N132": -1.56, "H133": 0.63}, "gap_eV": {"r²SCAN+rVV10": 4.35, "HSE06-D3(BJ)": 5.2}, "dipole_e_Å": 0.43}, {"state": "the surface after the step", "is": "a minimum", "lengths_Å": {"Si112–N132": 1.74, "H133–O98": 0.96, "N132–H133": 3.97}, "stiff_vibrations_per_cm": [1575, 2249, 3508, 3589, 3873], "bonded_neighbours_Å": {"O98": "H133 0.96, Si74 1.62", "Si112": "H113 1.48, O104 1.64, N115 1.70, N132 1.74", "N132": "H134 1.01, H135 1.01, Si112 1.74", "H133": "O98 0.96"}, "bader_charges_e": {"O98": -1.44, "Si112": 3.16, "N132": -1.55, "H133": 0.61}, "gap_eV": {"r²SCAN+rVV10": 4.39, "HSE06-D3(BJ)": 5.24}, "band_edges_from_the_vacuum_eV": {"r²SCAN+rVV10": {"highest_filled": -5.52, "lowest_empty": -1.13}, "HSE06-D3(BJ)": {"highest_filled": -6.23, "lowest_empty": -0.99}}, "dipole_e_Å": 0.34}, {"state": "the leaving gas", "is": "a molecule of C₂H₇N", "lengths_Å": {"H101–N124": 1.01}, "bonded_neighbours_Å": {"H101": "N124 1.01", "N124": "H101 1.01, C123 1.45, C125 1.45"}, "bader_charges_e": {"H101": 0.34, "N124": -1.03}, "homo_lumo_gap_eV": {"r²SCAN+rVV10": 5.15, "HSE06-D3(BJ)": 5.6}}]}, "structures": {"about": "Positions in Å of the reacting groups and the atoms that hold them, with the vacuum along +z. The slab is periodic in its plane, so two bonded atoms may be printed a cell apart. The minima and saddles are r²SCAN+rVV10's.", "the path's start": "Si74 1.16 10.78 12.45; O98 1.26 11.65 13.77; H101 4.38 9.40 14.85; O104 4.87 11.56 14.18; Si112 4.47 11.66 15.83; H113 3.85 11.60 17.22; N115 6.00 12.15 16.41; C123 4.89 9.06 16.78; N124 4.08 9.77 15.76; C125 2.64 9.46 15.94; H126 5.95 9.21 16.56; H127 4.66 7.99 16.75; H128 4.66 9.47 17.76; H129 2.48 8.39 15.85; H130 2.33 9.81 16.92; H131 2.06 9.98 15.17; N132 3.01 12.75 15.33; H133 2.30 12.20 14.68; H134 2.49 13.11 16.12; H135 3.26 13.54 14.75", "saddle 1": "Si74 1.17 10.74 12.45; O98 1.25 11.57 13.80; H101 4.41 9.41 14.86; O104 4.88 11.57 14.20; Si112 4.39 11.68 15.84; H113 3.78 11.57 17.23; N115 5.90 12.26 16.45; C123 5.01 9.10 16.76; N124 4.12 9.76 15.77; C125 2.72 9.36 15.99; H126 6.05 9.32 16.51; H127 4.84 8.03 16.74; H128 4.78 9.50 17.75; H129 2.63 8.27 15.92; H130 2.41 9.70 16.98; H131 2.09 9.82 15.23; N132 2.92 12.64 15.31; H133 2.13 12.02 14.56; H134 2.40 13.01 16.09; H135 3.16 13.43 14.71", "saddle 2": "Si74 1.19 10.61 12.40; O98 1.16 11.15 13.93; H101 4.31 9.32 15.25; O104 4.74 11.83 14.27; Si112 4.38 12.49 15.73; H113 3.23 12.00 16.50; N115 5.81 12.56 16.65; C123 5.56 9.27 16.83; N124 4.35 9.72 16.18; C125 3.15 9.36 16.91; H126 6.43 9.48 16.20; H127 5.56 8.19 17.06; H128 5.70 9.81 17.77; H129 3.09 8.28 17.13; H130 3.13 9.89 17.87; H131 2.27 9.65 16.35; N132 3.71 14.08 15.31; H133 1.83 11.77 14.24; H134 3.50 14.62 16.15; H135 4.29 14.68 14.73", "the path's end": "Si74 1.27 10.59 12.42; O98 1.45 11.14 13.92; H101 2.67 8.56 14.67; O104 4.79 11.85 14.30; Si112 4.33 12.63 15.67; H113 3.30 11.83 16.35; N115 5.59 12.82 16.80; C123 3.11 9.00 16.58; N124 2.22 9.06 15.43; C125 0.91 8.46 15.72; H126 4.09 9.39 16.30; H127 3.24 7.98 16.96; H128 2.71 9.62 17.39; H129 0.99 7.41 16.01; H130 0.44 9.02 16.53; H131 0.27 8.54 14.84; N132 3.70 14.18 15.19; H133 1.80 10.47 14.59; H134 3.80 14.91 15.88; H135 3.98 14.55 14.29"}, "notes_on_the_results": {"doubts": ["The path's start lies 0.58 eV above the adsorbed complex. No path up to it was converged, so a higher saddle may lie there. Or a much easier way may start from that complex.", "At the path's start O98–H101 parted already. No saddle was located for that, and one may lie higher.", "At saddle 2 none of the step's own bonds is clearly forming or breaking: each is either well beyond a bond's length or little changed by the unstable mode, in which H133 moves most. So it's either a very loose saddle or that of another motion on the way, such as a group's turning. Values that rest on it are this path's, and a better path may lie lower."]}, "run_times": ["search for the lowest product with the learned potential PET-MAD and D3(BJ), 2 runs (135 to 141 atoms): 593 to 1,031 s each on 16 vCPUs (AMD EPYC).", "first guesses at the step's saddles with the learned potential PET-MAD and D3(BJ), 3 runs (135 to 141 atoms): 631 to 872 s each on 16 vCPUs (AMD EPYC, Intel Xeon).", "relaxations with a learned potential, and not DFT, 4 runs (125 to 135 atoms): 53 to 68 s each on one shared H100.", "checks of the proposed structures with the learned potential PET-MAD and D3(BJ), 4 runs (135 to 141 atoms): 73 to 1,031 s each on 8 vCPUs (AMD EPYC).", "r²SCAN+rVV10 relaxation in our DFT code, with the learned potential PET-MAD choosing the steps, 21 runs (112 to 135 atoms): 32 to 235 s each on 16 vCPUs (AMD EPYC, Intel Xeon).", "r²SCAN+rVV10 single point in our DFT code, with a search for lower electronic states, 33 runs (112 to 135 atoms): 43 to 252 s each on 16 vCPUs (AMD EPYC, Intel Xeon, Intel Xeon 6975P-C).", "r²SCAN+rVV10 relaxation of a molecule in our DFT code, with the learned potential PET-MAD choosing the steps, 6 runs (4 to 29 atoms): 14 to 164 s each on 8 vCPUs (AMD EPYC, Intel Xeon).", "r²SCAN+rVV10 single point of a molecule in our DFT code, with a search for lower electronic states, 6 runs (4 to 29 atoms): 18 to 179 s each on 8 vCPUs (AMD EPYC, Intel Xeon).", "search for the step's paths with the learned potential PET-MAD and D3(BJ), 2 runs (135 atoms): 6,496 to 8,641 s each on 16 vCPUs (AMD EPYC).", "searches for saddles and their ends with a learned potential, and not DFT, 6 runs (135 atoms): 25 to 456 s each on one shared H100.", "turning groups about their bonds, with no energies, 2 runs: 2 to 5 s each on 4 vCPUs (AMD EPYC).", "r²SCAN+rVV10 search for saddles and their ends in our DFT code, with the learned potential PET-MAD choosing the steps, 5 runs (135 atoms): 514 to 10,606 s each on 16 vCPUs (AMD EPYC, Intel Xeon, Intel Xeon Platinum 8488C).", "rev-vdW-DF2 single point in our DFT code, with a search for lower electronic states, 2 runs (125 to 131 atoms): 39 to 40 s each on 16 vCPUs (AMD EPYC).", "RPBE single point in our DFT code, with a search for lower electronic states, 2 runs (125 to 131 atoms): 24 to 29 s each on 16 vCPUs (AMD EPYC).", "HSE06-D3(BJ) single point in our DFT code, with a search for lower electronic states (125 atoms): 240 s on 16 vCPUs (AMD EPYC).", "ωB97M-V single point in our DFT code, with a search for lower electronic states (125 atoms): 1,238 s on 16 vCPUs (Intel Xeon).", "rev-vdW-DF2 single point of a molecule in our DFT code, with a search for lower electronic states, 3 runs (4 to 10 atoms): 10 to 20 s each on 8 vCPUs (AMD EPYC, Intel Xeon).", "RPBE single point of a molecule in our DFT code, with a search for lower electronic states, 3 runs (4 to 10 atoms): 6 to 28 s each on 8 vCPUs (AMD EPYC, Intel Xeon).", "HSE06-D3(BJ) single point of a molecule in our DFT code, with a search for lower electronic states, 3 runs (4 to 10 atoms): 11 to 59 s each on 8 vCPUs (AMD EPYC, Intel Xeon).", "ωB97M-V single point of a molecule in our DFT code, with a search for lower electronic states, 3 runs (4 to 10 atoms): 31 to 89 s each on 8 vCPUs (AMD EPYC, Intel Xeon).", "HSE06-D3(BJ) single point in our DFT code, with a search for lower electronic states (131 atoms): 14 s on one H200.", "ωB97M-V single point in our DFT code, with a search for lower electronic states (131 atoms): 28 s on one H200.", "rev-vdW-DF2 single points on 5 structures in our DFT code, with a search for lower electronic states, 2 runs (135 atoms): 289 to 298 s each on 16 vCPUs (AMD EPYC, Intel Xeon).", "RPBE single points on 5 structures in our DFT code, with a search for lower electronic states, 2 runs (135 atoms): 125 to 126 s each on 16 vCPUs (AMD EPYC).", "HSE06-D3(BJ) single points on 5 structures in our DFT code, with a search for lower electronic states (135 atoms): 2,905 s on 16 vCPUs (Intel Xeon).", "ωB97M-V single points on 5 structures in our DFT code, with a search for lower electronic states (135 atoms): 2,842 s on 16 vCPUs (AMD EPYC).", "r²SCAN+rVV10 force constants by finite differences in our DFT code, 12 runs (125 to 135 atoms): 732 to 2,040 s each on 16 vCPUs (AMD EPYC, Intel Xeon).", "r²SCAN+rVV10 force constants by finite differences in our DFT code, 3 runs (4 to 10 atoms): 44 to 334 s each on 8 vCPUs (AMD EPYC, Intel Xeon).", "HSE06-D3(BJ) single points on 5 structures in our DFT code, with a search for lower electronic states (135 atoms): 96 s on one H100.", "ωB97M-V single points on 5 structures in our DFT code, with a search for lower electronic states (135 atoms): 200 s on one H100.", "single points of a molecule or a capped cluster in HSE06-D3(BJ), ωB97M-V, r²SCAN+rVV10, in a triple-zeta basis, in our DFT code, 8 runs (4 to 26 atoms): 3 to 20 s each on 8 vCPUs (AMD EPYC).", "CCSD(T) of a molecule or a capped cluster in a triple-zeta basis, with MP2 in a quadruple-zeta one, in our DFT code, 6 runs (16 to 26 atoms): 64 to 421 s each on 16 vCPUs (AMD EPYC, Intel Xeon, Intel Xeon 6975P-C).", "CCSD(T) of a molecule or a capped cluster in a triple-zeta basis, with MP2 in a quadruple-zeta one, in our DFT code, 2 runs (4 to 10 atoms): 6 to 14 s each on 8 vCPUs (AMD EPYC)."]}